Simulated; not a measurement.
{"formula": "Hg3PaS2Cl6", "space_group": "C2/m", "property": "orbital make-up of the electronic states", "method": {"name": "r²SCAN+rVV10, with Löwdin's projections of the states", "program": "our DFT code", "known_error": "In our tests on 61 crystals, our DFT code and VASP agreed within 0.05 eV on a centre and 1 point on a share nine times in ten, but another choice of orbitals often changes a share by 10 to 60% of itself, and typically moves a centre by 0.1 eV, or by 0.3 for an early metal's d and 0.7 for a metal's p."}, "notes": ["Our DFT code projects the states on free atoms' orbitals, made orthogonal by Löwdin's method, and our own script averages over energy, so counts and shares are approximate.", "A shell's centre is the mean energy of the middle 80% of its filled states, over all its element's atoms, and its marks are the means around their 10% and 90% points. Its count includes its share of the bonds, so a formally empty shell has one too.", "Energies are from the Fermi level, and states are counted down to −12 eV, or −17 for Hg 5d, Pa 6d, S 3p and Cl 3p. A shell may have gaps between its marks, so its centre is a mean and needn't be a level. Weight in a distant band can pull a mark far out, and the centre too.", "In reality the 5f states of Pa are much changed by spin–orbit coupling and by correlation, which are left out, so their figures are only a rough guide.", "Densities of states are of both spins, and are converged to about 5%, except beside narrow peaks and in dips. Those at the Fermi level are averaged over about 0.1 eV, so beside a steep edge they take in its tail.", "The rest of the states lies in shells that aren't named, such as most elements' outer s, or in no orbital, as between the atoms. Most metals' empty p shells aren't projected on, so their neighbours' counts and shares take in part of that weight.", "The d shell of Pa is wide enough to take in part of the neighbours' states, so its weight in the filled states and at the Fermi level can be too high.", "These states are calculated without spin–orbit coupling, which would split Hg 5d.", "The remaining notes are on the crystal's structure and ground state.", "Few compounds of Pa have been made, so a missing competing phase is likelier than usual.", "A partly filled 5f shell has several states in r²SCAN, and a calculation can end in one that is up to 0.1 eV per atom above the lowest, with another gap and another ranking of the magnetic orders.", "r²SCAN+rVV10 can give a metal moments that are too large, or that the real one lacks, and can choose the wrong order."], "caution": "The crystal's structure or ground state is in some doubt; see the notes after the results.", "structure": {"cell": {"a": 14.992, "b": 7.505, "c": 6.471, "beta": 114.77}, "sites": [["Hg", "2a", 0, 0, 0], ["Hg", "4e", 0.25, 0.25, 0], ["Pa", "2d", 0, 0.5, 0.5], ["S", "4i", 0.1757, 0, 0.1075], ["Cl", "4i", 0.4049, 0, 0.0465], ["Cl", "8j", 0.1153, 0.2463, 0.4756]], "relaxed_in": "r²SCAN+rVV10", "starting_structure": "a calculated one from the Alexandria database"}, "values": {"filled_shells": {"Hg 5d": {"electrons_per_atom": 9.9, "centre_eV": -7.84, "lower_mark_eV": -8.7, "upper_mark_eV": -6.8}, "Pa 6d": {"electrons_per_atom": 2.2, "centre_eV": null, "lower_mark_eV": null, "upper_mark_eV": -3.7}, "Pa 5f": {"electrons_per_atom": 1.8, "centre_eV": -1.72, "lower_mark_eV": -4.3, "upper_mark_eV": 0.0}, "S 3p": {"electrons_per_atom": 4.8, "centre_eV": -4.23, "lower_mark_eV": null, "upper_mark_eV": -2.5}, "Cl 3p": {"electrons_per_atom": 5.4, "centre_eV": -4.08, "lower_mark_eV": -5.5, "upper_mark_eV": -3.0}}, "states_at_the_fermi_level_per_eV_per_atom": null, "mean_states_per_eV_per_atom_in_ranges_from_the_fermi_level": {"−1.5 to 0 eV": 0.056, "−0.3 to 0 eV": 0.28, "0 to 0.3 eV": 0.082, "0 to 1.5 eV": 0.36}, "shares_at_the_fermi_level_percent": {"Pa 5f": 91, "S 3p": 3, "the rest": 6}, "states_at_the_fermi_level_per_eV_per_atom_of_its_element": null}, "ground_state": {"method": "r²SCAN+rVV10", "program": "our DFT code", "energy_above_hull_meV_per_atom": 55, "magnetic_order": "ferromagnetic", "kind_of_order_is_decided_in_this_method": false}, "notes_on_the_results": {"notes": ["Part of Pa 6d lies far down, among the s bands, which pull its lower mark down to −16.4 eV, and can pull its centre too, which comes out at −7.15 eV, so neither is given as a value.", "Part of S 3p lies far down, among the s bands, which pull its lower mark down to −8.4 eV, so that isn't given as a value.", "No value is given for the states at the Fermi level, since the states vary too steeply with energy there for an average to describe them.", "Within 1.5 eV of the Fermi level the density of states, per eV and atom and averaged over about 0.1 eV, is highest (1.57) at the upper end of that range. Unaveraged, it is under 0.002, as in a gap or a very light band, from about −2.23 to −0.13 eV.", "The remaining notes are on the crystal's structure and ground state.", "The crystal's relaxation moved far from the starting structure.", "The crystal's strongest bonds, judged by their lengths, formed layers before its relaxation, and now form a three-dimensional network.", "The ground state's moments on protactinium are the spins alone, without the orbital moments that spin–orbit coupling brings. The real moments on protactinium, and their order, may be quite different, or they may vanish.", "The magnetic order is undecided, since the lowest states are too close to rank with confidence.", "The ground state's Fermi level lies above a gap of about 2.1 eV, with 1 electron between them for every 12 atoms. r²SCAN puts the filled 5f levels of protactinium too high and the empty ones too low, which can close a gap, and then makes its magnetic order unreliable. Such salts are usually insulators, so the real crystal may well have a gap."]}, "run_times": {"this_property": ["Our DFT code, r²SCAN+rVV10 single point with density of states (12 atoms, 6×6×6 k-mesh, 1,100-point k-mesh for the density of states, spin-polarised): 4.4 min on 16 vCPUs (Intel Xeon)."]}}